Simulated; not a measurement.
{"formula": "LiRaH3", "space_group": "Pm-3m", "property": "refractive index and optical absorption", "method": {"name": "r²SCAN by independent particles, moved to HSE06's gap, without excitons, local fields, phonons or spin–orbit coupling", "program": "dft", "known_error": "In our tests on 54 crystals with direct gaps over 1.2 eV, it missed the refractive index measured below the gap by 3% on average, while Abbe numbers were about a quarter too high, and absorption near the edge was often only half the measured."}, "notes": ["The onsets share the error of HSE06's gap. In our tests on 150 semiconductors to which it gave 1 to 4 eV, HSE06 missed the measured gap by 0.3 eV on average, and was up to about 1 eV too narrow in ionic ones.", "The remaining notes are on the crystal's structure and ground state.", "Nearly all the compounds of Ra from which the hull is built are copies of like elements' compounds, so a missing competing phase is likelier than usual.", "The gap in r²SCAN is typically 20 to 30% too narrow, by our tests."], "structure": {"cell": {"a": 4.114}, "sites": [["Li", "1a", 0, 0, 0], ["Ra", "1b", 0.5, 0.5, 0.5], ["H", "3d", 0.5, 0, 0]], "relaxed_in": "r²SCAN", "starting_structure": "a calculated one, made by putting other elements into a structure from the Materials Project or the Crystallography Open Database, with its cell estimated from like compounds, by learned potentials and a fit to DFT's volumes"}, "values": {"refractive_index_at_long_wavelengths": 2.04, "electronic_permittivity": 4.16, "refractive_index_at_589_nm": 2.12, "abbe_number": 19, "onset_of_direct_absorption_at_1_per_μm_eV": 4.21, "onset_above_band_gap_eV": 0.83, "onset_of_direct_absorption_at_10_per_μm_eV": 4.62, "direct_absorption_at_589_nm_per_μm": 0, "efficiency_of_an_ideal_solar_cell_0.5_μm_thick_by_direct_absorption_percent": 0.0}, "ground_state": {"method": "r²SCAN", "program": "dft", "energy_above_hull_meV_per_atom": 0, "magnetic_order": "none"}, "notes_on_the_results": {"notes": ["Every transition is moved up by 0.44 eV, which makes the least direct gap 4.18 eV, as in HSE06. The band gap in HSE06 is 3.38 eV, and without phonons nothing is absorbed between the two.", "The transition across r²SCAN's least direct gap, at X, is allowed: its Kane energy 2|p|²/m is 2.39 eV, as a mean over polarisations.", "Up to 11 eV, the mean ε₂, smoothed by 0.1 eV, has peaks of 9.9 at 5.8 eV and 7.3 at 7.6 eV."]}, "run_times": {"this_property": ["HSE06 single point with band energies (5 atoms, 5×5×5 k-mesh, bands at 2 k-points): 6 s on 16 vCPUs (AMD EPYC).", "r²SCAN single point with independent-particle optics, 2 runs (5 atoms, 256 k-points): 4 s (1 k-point for the optics, 15 empty bands) and 7 s (21 empty bands, k·p interpolation between the k-points) on 4 vCPUs.", "Together these used 2.3 vCPU-minutes."]}}